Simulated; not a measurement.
{"formula": "Na4Al3Ge3O12Br", "space_group": "P-43n", "property": "effective masses", "method": {"name": "r²SCAN without spin–orbit coupling or phonons, as the bare bands' conductivity masses, averaged over each edge's carriers at 300 K", "program": "The DFT code and BoltzTraP2 26.3.1", "known_error": "We have no test on bands as narrow as its holes', whose masses depend strongly on the functional, and whose real carriers often hop as small polarons, while in our tests the electrons' masses of 12 semiconductors were 8% off HSE06's."}, "notes": ["The distance to the next band is the least at one k-point, among the states within 0.1 eV of the edge.", "A density-of-states mass gives the effective density of states at 300 K, and can lie under the conductivity mass where a band isn't parabolic.", "Values are capped at 50 mₑ. A heavier mass is only rough, and the interpolation's noise can make it far too light.", "The remaining notes are on the crystal's structure and ground state.", "The gap in r²SCAN is typically 20 to 30% too narrow, by our tests."], "values": {"electron_mass_mₑ": 0.47, "electron_density_of_states_mass_mₑ": 0.47, "effective_density_of_conduction_states_at_300_K_per_cm3": 8e+18, "conduction_bottom_at": "Γ", "distance_to_the_next_conduction_band_eV": 1.71, "hole_mass_mₑ": "over 50", "hole_density_of_states_mass_mₑ": 32, "effective_density_of_valence_states_at_300_K_per_cm3": 4.6e+21, "valence_top_at": "Γ", "distance_to_the_next_valence_band_eV": 0.0}, "structure": {"cell": {"a": 9.091}, "sites": [["Na", "8e", 0.1807, 0.1807, 0.1807], ["Al", "6c", 0.25, 0.5, 0], ["Ge", "6d", 0.25, 0, 0.5], ["O", "24i", 0.0704, 0.3559, 0.6447], ["Br", "2a", 0, 0, 0]], "relaxed_in": "r²SCAN", "starting_structure": "a measured one from the Crystallography Open Database"}, "ground_state": {"method": "r²SCAN", "program": "dft", "energy_above_hull_meV_per_atom": 0, "magnetic_order": "none"}, "notes_on_the_results": {"notes": ["Holes, whose edge lies at Γ: 75 mₑ in all directions. Their density-of-states mass, with all bands and valleys, is 32.3 mₑ. Three bands meet at the edge, to within 5 meV.", "The interpolation failed our checks on a uniform k-mesh of 125 points, so these masses are from one of 729, with any finer points near the band edges."]}, "run_times": {"this_property": ["r²SCAN single point with band energies, 16 runs (46 atoms, 3×3×3 k-mesh): from 16 s (bands at 10 k-points) to 5.8 min (bands at 320 k-points) on 16 vCPUs (AMD EPYC), summing to 41 min.", "BoltzTraP2, band interpolation and Boltzmann transport, 3 runs (46 atoms, 16 bands): from 5 s (52 irreducible k-points) to 9 s (209 irreducible k-points) on 4 vCPUs (AMD EPYC), summing to 19 s.", "Together these used 11 vCPU-hours."]}}